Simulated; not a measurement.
{"formula": "LiHF2", "space_group": "R-3m", "property": "phonon spectrum", "method": {"name": "harmonic phonons by finite displacements in r²SCAN", "program": "The DFT code for the forces and phonopy 4.13 for the interpolation, with our own scripts for the force constants and sums", "known_error": "In our tests of r²SCAN on insulators without moments, the highest optical frequency at Γ, without any longitudinal shift, was typically 1.3% from the measured one (91 crystals) and the entropy at 298 K 1.2% (62), with nine in ten within about 6 and 4%, but one soft polar mode was 30% too low."}, "notes": ["The force constants are from frozen waves at 35 distinct wavevectors, on a superlattice that is at least 22 Å across.", "The LO–TO splitting is from Born charges and ε∞ found by perturbation theory with r²SCAN.", "The optical frequencies at Γ are without the shift of the longitudinal modes.", "The sums over the modes are given whether or not the crystal survives to each temperature, and leave out anharmonicity and thermal expansion.", "An instability between the calculated wavevectors could be missed, as could a weak one to a uniform strain.", "The Debye temperature is that of a Debye spectrum with the same mean frequency, and can lie far from the usual one, which rests on the sound waves.", "The dispersion's lines are in the reciprocal axes of the conventional cell, and run from Γ up to the wave that doubles the primitive cell. A point with * is interpolated, which is least sure for the lowest branches, and can make a real mode imaginary. At ζ = 0 the longitudinal modes have their shift for that direction.", "Wavevectors q are in the reciprocal axes of the conventional cell.", "The remaining notes are on the crystal's structure and ground state.", "The gap of a halide in r²SCAN is typically 25 to 35% too narrow, by our tests."], "structure": {"cell": {"a": 2.959, "c": 13.106}, "sites": [["Li", "3a", 0, 0, 0], ["H", "3b", 0, 0, 0.5], ["F", "6c", 0, 0, 0.4134]], "relaxed_in": "r²SCAN", "starting_structure": "a calculated one from the Materials Project"}, "values": {"has_imaginary_modes": false, "highest_frequency_cm-1": 2314, "optical_frequencies_at_gamma_cm-1": [163, 163, 261, 312, 312, 692, 1169, 1169, 1519], "highest_longitudinal_frequency_at_gamma_cm-1": 2314, "frequencies_at_zone_boundary_cm-1": {"q = (0, 0, 3/2)": [35, 35, 165, 165, 280, 313, 313, 482, 711, 1172, 1172, 2312], "q = (1/2, 0, 1/2)": [151, 156, 176, 248, 269, 305, 328, 505, 677, 1189, 1286, 1328], "q = (0, 1/2, 1)": [164, 165, 172, 260, 274, 286, 329, 343, 664, 1192, 1288, 1486]}, "dispersion_cm-1": {"(ζ, 0, 0)": {"ζ = 0": [0, 0, 0, 163, 163, 261, 312, 488, 692, 1169, 1238, 1519], "ζ = 3/8": [130, 140, 178, 216, 261, 298, 326, 485, 679, 1187, 1278, 1346], "ζ = 3/4": [110, 168, 173, 202, 239, 320, 321, 423, 675, 1180, 1253, 1765], "ζ = 9/8": [64, 98, 168, 176, 230, 314, 315, 470, 688, 1175, 1204, 2103], "ζ = 3/2": [164, 165, 172, 260, 274, 286, 329, 343, 664, 1192, 1288, 1486]}, "(ζ, ζ, 0)": {"ζ = 0": [0, 0, 0, 163, 163, 261, 312, 488, 692, 1169, 1238, 1519], "ζ = 1/6*": [93, 119, 183, 192, 231, 282, 326, 492, 683, 1188, 1262, 1372], "ζ = 1/4": [138, 168, 211, 236, 251, 294, 333, 468, 676, 1213, 1267, 1325], "ζ = 1/3*": [162, 200, 226, 247, 250, 296, 333, 417, 669, 1246, 1247, 1362], "ζ = 1/2": [164, 165, 172, 260, 274, 286, 329, 343, 664, 1192, 1288, 1486]}, "(0, 0, ζ)": {"ζ = 0": [0, 0, 0, 163, 163, 312, 312, 571, 692, 1169, 1169, 2314], "ζ = 3/8*": [15, 15, 97, 163, 163, 313, 313, 559, 697, 1170, 1170, 2314], "ζ = 3/4": [26, 26, 164, 164, 181, 313, 313, 533, 703, 1171, 1171, 2314], "ζ = 9/8*": [33, 33, 165, 165, 248, 313, 313, 501, 707, 1172, 1172, 2313], "ζ = 3/2": [35, 35, 165, 165, 280, 313, 313, 482, 711, 1172, 1172, 2312]}}, "density_of_states": {"bin_width_cm-1": 200, "percent_of_modes": [25, 36, 6, 8, 0, 6, 13, 4, 1, 1, 0, 0]}, "mean_frequency_cm-1": 556, "mean_frequency_by_element_cm-1": {"Li": 351, "H": 1293, "F": 290}, "debye_temperature_of_the_mean_frequency_K": 1066, "widest_gap_cm-1": 458, "branch_groups": [{"branches": 8, "range_cm-1": [0, 571], "kinetic_energy_percent": {"F": 62, "Li": 37}}, {"branches": 1, "range_cm-1": [664, 711], "kinetic_energy_percent": {"F": 98}}, {"branches": 2, "range_cm-1": [1169, 1288], "kinetic_energy_percent": {"H": 97}}, {"branches": 1, "range_cm-1": [1325, 2314], "kinetic_energy_percent": {"H": 95}}], "zero_point_energy_meV_per_atom": 103.4, "vibrational_free_energy_meV_per_atom": {"50 K": 103, "100 K": 102, "200 K": 95, "298 K": 81, "600 K": 7, "1000 K": -139}, "vibrational_entropy_J_per_K_mol_atoms": {"50 K": 0.7, "100 K": 3.7, "200 K": 10.7, "298 K": 16.5, "600 K": 29.4, "1000 K": 40.6}, "isochoric_heat_capacity_J_per_K_mol_atoms": {"50 K": 2.0, "100 K": 7.1, "200 K": 13.1, "298 K": 16.0, "600 K": 20.6, "1000 K": 23.0}, "isochoric_specific_heat_at_298_K_J_per_g_K": 1.39, "mean_on_site_force_constant_N_per_m": {"Li": 59, "H": 104, "F": 149}, "rms_displacement_along_one_axis_at_298_K_Å": {"Li": 0.136, "H": 0.154, "F": 0.126}, "rms_displacement_along_one_axis_at_0_K_Å": {"Li": 0.089, "H": 0.124, "F": 0.067}, "rms_displacement_by_axis_at_298_K_Å": {"Li": {"c": 0.143, "perpendicular to c": 0.133}, "H": {"c": 0.155, "perpendicular to c": 0.153}, "F": {"c": 0.116, "perpendicular to c": 0.131}}}, "measured": ["The measured heat capacity is 17.54 J/(K·mol of atoms), at 298 K (assessed by Wagman et al., NBS Technical Note 270-8, 1981).", "The measured standard entropy is 17.78 J/(K·mol of atoms), at 298 K (assessed by Wagman et al., NBS Technical Note 270-8, 1981).", "A measured heat capacity is at constant pressure, and so tends to lie above one at constant volume. It also includes any share of the spins and of the conduction electrons.", "A measured entropy includes any share of the spins and of the conduction electrons, and what expansion adds, which a value at a fixed volume leaves out.", "Measured: heat capacity 70.16 J/(mol K) (298.15 K, National Bureau of Standards evaluation of calorimetric data).", "Measured: heat capacity 16.77 cal/(mol K) (298 K).", "Measured: standard entropy 17 cal/(mol K) (298 K).", "Measured: standard entropy 17 cal/(mol K), or 17.8 J/(K·mol of atoms) (298 K)."], "ground_state": {"method": "r²SCAN", "program": "dft", "energy_above_hull_meV_per_atom": 0, "magnetic_order": "none"}, "notes_on_the_results": {"notes": ["The zone's boundary is listed only where a wave doubles the cell. The softest mode there has 85% of its kinetic energy on F and 15% on Li, and moves the atoms mostly perpendicular to c."]}, "run_times": {"this_property": ["r²SCAN single point, 160 runs: from 5 s (4 atoms, 256 k-points) to 33 s (32 atoms, 32 k-points) on 4 vCPUs (AMD EPYC), summing to 51 min.", "r²SCAN DFPT permittivity and Born charges with their ground state (4 atoms, 256 k-points, further k-points of its own for the field's response): 7 s on 4 vCPUs (AMD EPYC).", "phonopy, phonon spectrum and thermal properties from given force constants (4 atoms): 5 s on 4 vCPUs (AMD EPYC).", "phonopy, phonon density of states from given force constants (4 atoms): 7 s on 4 vCPUs (AMD EPYC).", "phonopy, phonon dispersion from given force constants (4 atoms): 3 s on 4 vCPUs (AMD EPYC).", "Together these used 3.4 vCPU-hours."]}}